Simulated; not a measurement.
{"formula": "Ca2Ir2GaSn3", "space_group": "Cm", "property": "optical response and colour of a metal", "method": {"name": "r²SCAN", "program": "dft", "known_error": "In our tests on 21 metals, its reflectance near 633 nm missed the measured one by 4 percentage points in the median, but by 19 to 28 in copper, TiN and AuAl₂, and in an earlier test by 38 in VN."}, "notes": ["The spectrum is that of independent particles, without local fields or spin–orbit coupling. The free electrons' damping isn't calculated, but taken as 0.1 eV. The transitions between bands are smeared by 0.1 eV, and their lifetimes, which would smooth peaks and dips, are left out.", "A reflectance is a flat surface's at normal incidence, and the colour is that of its mirror reflection in daylight. They and ε are means over polarisations. The film is free-standing and has that mean ε, and the sunlight is AM1.5G. The sphere is far smaller than the wavelength, and a value for a range is a mean over photon energy.", "The lowest plasmon is taken as the first energy at which ε₁ rises through zero with an ε₂ under 2, or under 5 if that zero is sharp. The strongest peak of energy loss can lie far higher. Over 8 eV ε₁ often grazes zero, so the plasmon can be many eV wide, and another zero could have counted. Its energy hasn't been tested against measurement."], "values": {"unscreened_plasma_energy_of_free_electrons_eV": 4.3, "least_unscreened_plasma_energy_over_polarisations_eV": 3.49, "polarisation_of_plasmon_and_onset": "in the direction in which the crystal conducts best", "lowest_plasmon_eV": 15.08, "interband_onset_eV": null, "reflectance_percent": {"450 nm": 43, "550 nm": 45, "633 nm": 48, "650 nm": 50}, "permittivity_at_633_nm": {"ε1": 0.02, "ε2": 14}, "interband_ε2": {"0.5 eV": 36, "0.75 eV": 36, "1 eV": 22, "1.25 eV": 16, "1.5 eV": 19, "2 eV": 13, "3 eV": 12, "5 eV": 7.7}, "colour_CIELAB": {"L*": 73, "a*": 1, "b*": 3, "C*": 3}, "sunlight_absorbed_by_an_opaque_piece_percent": 46, "daylight_through_a_10_nm_film_percent": 33, "width_of_hyperbolic_range_eV": 0.0, "absorption_of_a_small_sphere_in_water_um2_per_um3": {"400 to 700 nm": 18, "700 to 1350 nm": 6.8}, "mean_interband_ε2_from_800_to_2500_nm": 25}, "structure": {"cell": {"a": 10.791, "b": 4.298, "c": 7.41, "beta": 90.12}, "sites": [["Ca", "2a", 0, 0, 0], ["Ca", "2a", 0.1358, 0, 0.5248], ["Ir", "2a", 0.2742, 0, 0.9953], ["Ir", "2a", 0.8502, 0, 0.5053], ["Ga", "2a", 0.7256, 0, 0.8061], ["Sn", "2a", 0.4177, 0, 0.2987], ["Sn", "2a", 0.4235, 0, 0.7067], ["Sn", "2a", 0.7066, 0, 0.2015]], "relaxed_in": "r²SCAN", "starting_structure": "a calculated one from the Open Quantum Materials Database"}, "ground_state": {"method": "r²SCAN", "program": "dft", "energy_above_hull_meV_per_atom": 10, "magnetic_order": "none"}, "notes_on_the_results": {"notes": ["The free electrons' plasma energy is 4.30 eV (5.1 along b, 4.1 at 7° from c and 3.5 nearly perpendicular to the bc plane). The plasmon is given for light polarised in the direction in which the crystal conducts best. That polarisation's ε₁ first rises through zero at 2.09 eV, but with an ε₂ of 9.7 that is too damped to count as a plasmon. The lowest zero that is sharp, or has little loss, is the plasmon at 15.08 eV.", "For light polarised in the direction in which the crystal conducts best, the ε₂ of the transitions between bands is already over 1 at 0.3 eV, the lowest energy that is looked at, so no onset is given. A clear window, in which it stays under 1 just above the plasmon, is looked for only where the plasmon lies under 5 eV.", "At 633 nm, by axis, ε is −3.1 + 9.9i along b, 0.31 + 13i at 10° from c and 2.8 + 18i at 11° from a. Depending on the polarisation, the reflectance runs from 45 to 50%, a contrast of 5 points.", "The absorption of a small sphere of it in water has no strong, clear peak between 0.5 and 5 eV, but rises to 60 μm² per μm³ by 5 eV. The sphere's plasmon needs ε₁ near −3.5 and a small ε₂.", "From 3.20 eV to 6.00 eV, ε₁ is negative for one polarisation and positive for another, and that is the widest of several such stretches. But to count as hyperbolic it has to be larger in size than ε₂ in both, and no such range is 0.05 eV wide. Within that stretch it comes nearest at 4.37 eV, where ε is −2.5 + 11i along c and 2.1 + 9.7i along b."]}, "run_times": {"this_property": ["r²SCAN single point with independent-particle optics (8 atoms, 320 k-points, 80-point k-mesh for the optics, 126 bands, k·p interpolation between the k-points): 1.8 min on 4 vCPUs (AMD EPYC)."]}}